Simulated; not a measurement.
{"formula": "Na3TlO2", "space_group": "Pnma", "property": "band gap", "method": {"name": "HSE06, without phonons or spin–orbit coupling, but for the values that name the coupling", "program": "dft", "known_error": "In our tests on 150 semiconductors to which it gave 1 to 4 eV, HSE06 missed the measured gap by 0.3 eV on average, and was up to about 1 eV too narrow in ionic ones."}, "notes": ["HSE06's band edges were sought on its k-mesh, at points where the ground state's bands lie at or near their edges, and where its own levels pointed to a narrower gap. So a place that symmetry doesn't fix is usually taken from those bands, and is only rough.", "The change that spin–orbit coupling makes to the gap is from HSE06 made self-consistent with it.", "Coordinates of k are in the reciprocal axes of the conventional cell."], "structure": {"cell": {"a": 11.419, "b": 6.68, "c": 5.347}, "sites": [["Na", "4c", 0.0769, 0.25, 0.2528], ["Na", "8d", 0.1662, -0.0019, 0.7522], ["Tl", "4c", 0.4093, 0.25, 0.7401], ["O", "4a", 0, 0, 0], ["O", "4c", 0.2427, 0.25, 0.4916]], "relaxed_in": "r²SCAN", "starting_structure": "a measured one from the Crystallography Open Database"}, "values": {"band_gap_eV": 2.72, "gap_type": "indirect", "valence_top_at": "zone-boundary point k = (0.5, 0, 0.5)", "conduction_bottom_at": "near k = (0, 0.31, 0)", "least_direct_gap_eV": 3.08, "least_direct_gap_at": "near k = (0, 0.22, 0.02)", "band_gap_with_spin_orbit_eV": 2.68, "least_direct_gap_with_spin_orbit_eV": 3.02}, "ground_state": {"method": "r²SCAN", "program": "dft", "energy_above_hull_meV_per_atom": 0, "band_gap_eV": 2.27, "band_gap_with_spin_orbit_eV": 2.22, "magnetic_order": "none"}, "run_times": {"this_property": ["HSE06 single point with band energies, 2 runs (24 atoms): 22 s (12 k-points, bands at 3 k-points) and 30 s (30 k-points, bands at 9 k-points) on 16 vCPUs (AMD EPYC).", "HSE06+SOC single point with band energies (24 atoms, 12 k-points, bands at 3 k-points): 63 s on 32 vCPUs (AMD EPYC).", "Together these used 47 vCPU-minutes."]}}